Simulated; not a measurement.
{"formula": "CdSnP14", "space_group": "Pnma", "property": "relaxed structure and formation energy", "method": {"name": "r²SCAN", "program": "dft", "known_error": "On compounds other than oxides and halides in our tests, it missed measured formation enthalpies by 0.06 eV per atom and volumes by 1.6% on average. Its competing phases and elements may have used any of our builds. Put on one zero, their energies agreed within 0.13 meV per atom in nine of ten, but about one magnetic run in fifty ended in another state."}, "notes": ["The values with spin–orbit coupling rest on a further run, with no atom moved. All the others leave it out.", "The hull is built from a list of measured and predicted phases of these elements, in the same method. Most of those were relaxed by a learned potential and then loosely by DFT, which in a few left the potential's cell as it was.", "A label such as P1 counts that element's sites, in the structure's order.", "Our list of phases has no other structure of this formula, so none was compared.", "The gap in r²SCAN is typically 20 to 30% too narrow, by our tests."], "caution": "Some of these results are doubtful; see the notes after them.", "structure": {"cell": {"a": 13.253, "b": 9.841, "c": 11.062}, "sites": [["Cd", "4c", 0.1792, 0.25, -0.0044], ["Sn", "4c", 0.3315, 0.25, 0.6002], ["P", "4c", 0.0267, 0.25, 0.8372], ["P", "4c", 0.0904, 0.25, 0.393], ["P", "4c", 0.3281, 0.25, 0.8439], ["P", "4c", 0.452, 0.25, 0.2237], ["P", "8d", 0.024, 0.5758, 0.8473], ["P", "8d", 0.0594, 0.082, 0.7115], ["P", "8d", 0.0808, 0.5784, 0.4102], ["P", "8d", 0.139, 0.0458, 0.1356], ["P", "8d", 0.18, 0.0763, 0.3251]], "relaxed_in": "r²SCAN", "before_relaxation": {"source": "a calculated one from the Materials Project", "space_group": "Pnma", "cell": {"a": 13.276, "b": 9.898, "c": 11.051}, "sites": [["Cd", "4c", 0.1823, 0.25, 0.0028], ["Sn", "4c", 0.3331, 0.25, 0.6033], ["P", "4c", 0.031, 0.25, 0.8362], ["P", "4c", 0.0847, 0.25, 0.3977], ["P", "4c", 0.3327, 0.25, 0.8495], ["P", "4c", 0.4479, 0.25, 0.2215], ["P", "8d", 0.0269, 0.5756, 0.8456], ["P", "8d", 0.0648, 0.0828, 0.7094], ["P", "8d", 0.0739, 0.5799, 0.4153], ["P", "8d", 0.1365, 0.0445, 0.1416], ["P", "8d", 0.175, 0.0754, 0.3329]]}}, "values": {"formation_energy_eV_per_atom": -0.08, "energy_above_hull_meV_per_atom": 0, "cohesive_energy_eV_per_atom": 3.31, "band_gap_eV": 1.58, "density_g_per_cm3": 3.06, "volume_Å3_per_atom": 22.54, "magnetic_order": "none", "formation_energy_with_spin_orbit_eV_per_atom": -0.079, "band_gap_with_spin_orbit_eV": 1.58, "dimensions_of_bonding": 3, "is_polar": false, "nearest_neighbours_Å": {"P–P": 2.19, "Cd–P": 2.59, "Sn–P": 2.68}, "neighbours": {"Cd": "4 P (3 at 2.59 and 1 at 2.68 Å) [CdP₄, with angles of 99, 102, 104 and 123°]", "Sn": "4 P (1 at 2.68, 1 at 2.70 and 2 at 2.96 Å) [SnP₄, all to one side, with angles of 76, 81, 83 and 158°]", "P1, P3 and P8": "2 P at 2.19 to 2.20 Å (97 to 100° apart), 1 Cd at 2.59 to 2.68 Å and 1 Sn at 2.68 to 2.96 Å", "P2, P4, P5 and P9": "3 P at 2.19 to 2.24 Å", "P6 and P7": "3 P at 2.20 to 2.30 Å"}, "lowest_mixture_of_other_formulas": [{"formula": "P", "space_group": "P2/c", "share_of_atoms": 0.562, "formation_energy_eV_per_atom": -0.02, "lies_below_the_elements_reference": true}, {"formula": "CdP4", "space_group": "P2_1/c", "share_of_atoms": 0.312, "formation_energy_eV_per_atom": -0.142, "structure_is_from": "the Materials Project"}, {"formula": "SnP", "space_group": "P-3", "share_of_atoms": 0.125, "formation_energy_eV_per_atom": -0.053, "structure_is_from": "our own calculations"}], "energy_above_that_mixture_meV_per_atom": -18}, "notes_on_the_results": {"notes": ["DFT reaches this structure both by itself and after a learned potential has taken the relaxation's first steps. No distortion of lower symmetry was looked for, except any that an order of spins or orbitals brings, so the crystal may be unstable against one.", "Through its 4 P, Cd shares corners with 4 Sn. Through its 4 P, Sn shares corners with 4 Cd.", "The formation energy is relative to hcp Cd, grey Sn and black P (measured enthalpies usually start from red P or else from white P, which lies higher).", "The relaxed crystal is itself among the listed phases, one from the Materials Project, and the Materials Project or the COD lists a sample in its space group.", "No moments survive from a start with parallel spins.", "Whether the band gap is direct is left open, since the calculated cell is nearly 3 copies of a smaller one, whose bands it folds together."]}, "run_times": {"relaxation_and_ground_state": ["The learned potential PET-MAD, first guess at the structure, which DFT may not use (64 atoms): 19 s on 4 vCPUs (AMD EPYC).", "r²SCAN single point, 3 runs (64 atoms): from 20 s (8 k-points, spin-polarised) to 21 s (36 k-points) on 16 vCPUs (AMD EPYC), summing to 62 s.", "r²SCAN single point (64 atoms, 4 k-points): 23 s on 4 vCPUs (AMD EPYC).", "r²SCAN relaxation, 2 runs (64 atoms): 20 s (4 k-points, 6 steps) and 34 s (8 k-points, 7 steps) on 16 vCPUs (AMD EPYC).", "r²SCAN single point with band energies, 5 runs (64 atoms, 8 k-points): from 24 s (bands at 10 k-points) to 62 s (bands at 46 k-points) on 16 vCPUs (AMD EPYC), summing to 3.4 min.", "r²SCAN+SOC single point with band energies (64 atoms, 4 k-points, bands at 15 k-points): 72 s on 16 vCPUs (AMD EPYC).", "Together these used 1.8 vCPU-hours."]}}